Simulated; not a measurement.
{"reaction": "[Zr(OH)₂(H₂O)₆]²⁺ + C₇H₆O₃ ⇌ [Zr(C₇H₄O₃)(H₂O)₆]²⁺ + 2 H₂O", "what": "Exchange of hydroxide, oxide or water for C₇H₆O₃, to give Zr(IV) with 1 × salicylate, at a net charge of +2", "ligand": {"name": "salicylate", "as_a_neutral_molecule": "C₇H₆O₃", "SMILES_without_its_movable_protons,_and_with_its_donors_numbered": "[O-:1]c1ccccc1C([O-:2])=[O:3]"}, "about": "An equilibrium in water at 25 °C and infinite dilution, of the sort that decides what wet etches, cleans and polishes dissolve and keep in solution. A complex here has one central atom, and is given in its lowest form found, with whatever number of bound waters that has. Ions and ligands are crossed to fill series, so many of these species would really precipitate, polymerise or react further, or form too slowly to be seen, and none of that is considered.", "series": ["Exchange of hydroxide, oxide or water for C₇H₆O₃, to give M(IV) with 1 × salicylate, at a net charge of +2", "Exchange of hydroxide, oxide or water for L, with a charge of 0, to give Zr(IV) with 1 × L, at a net charge of +2", "Exchange of hydroxide, oxide or water for C₇H₆O₃, to give Zr(IV) with n × salicylate, at a net charge of +2", "Exchange of hydroxide, oxide or water for C₇H₆O₃, to give Zr(IV) with 1 × salicylate, at a net charge of q"], "method": {"solvent": "There are two models of the water, both inside a continuum. The fuller one gives each solute 12 explicit outer waters, beyond any that are bound to its centre. The other has no outer waters. The continuum has no hydrogen bonds, and hydrates small or highly charged ions too weakly, so without outer waters a reaction that neutralises charge is often too favourable by many powers of ten.", "structures": "The learned potential OrbMol-v2, with a cheap continuum and corrections from DFT, searched the number of bound waters, the donors, the protons' places, the shape and the conformation. The lowest forms were then relaxed in B3LYP-D4 by PySCF, in C-PCM water with SMD's radii, with def2-SVP on H to F, def2-TZVP on heavier atoms (less the main groups' f functions), and diffuse functions on N, chalcogens and halogens. They were ranked by their free energy in ωB97M-V, the main method, less 8 kJ/mol for each bound water, which is our estimate of its gain from outer waters. The lowest was given outer waters, as were any close second and any likely form with one or two more bound waters, which may last only among outer ones. The lowest of those was then taken, by that method and the potential's vibrations, or by DFT's own where those were in doubt. It's used in every method. The model with no outer waters uses the form from which that cluster was begun, which needn't be its own lowest. Except under its clusters, a species is described below as it is with no outer waters.", "outer_waters": "The learned potential searched about 250 arrangements of the outer waters on that form, and B3LYP-D4 relaxed the whole of the likeliest cluster in which the solute keeps its protons and ligands. Its vibrations are from one-sided differences of DFT's forces, less the potential's estimate of their anharmonic error. A solute X has the chemical potential of X(H₂O)₁₂, less that of (H₂O)₁₂ at a twelfth of the liquid's concentration. One minimum so stands for the liquid's many arrangements. Bound waters may come off as it relaxes, which leaves more than 12 outer ones, and those further ones are subtracted at water's own chemical potential. The solute's conformation isn't searched again among the waters, so it may keep an inner hydrogen bond that they would really open. A free ligand, or an ion with only water's ligands, usually has the mean of two or three independent searches. Any CCSD(T) value with outer waters is ωB97M-V's, plus what CCSD(T) changes in the reaction without them, in which each proton is for this counted as H₃O⁺ less H₂O. There is none if a species has another form among the waters.", "free_energies": "All methods share the terms for nuclear motion: a rigid rotor with B3LYP-D4's unscaled harmonic vibrations, from differences of its forces, with Grimme's free-rotor entropy for modes under about 100 cm⁻¹. Small imaginary wavenumbers, which waters' nearly free turns often give, count as real. The terms include the spin's multiplicity and the symmetry number, which for a complex and its clusters is that of its donors on the nearest ideal polyhedron, halved if it's chiral and its ligand isn't. A linear complex has the whole molecule's, if that is larger. Other forms, conformers and orbital degeneracy aren't counted. Solutes are at 1 mol/L, and water is the pure liquid.", "stand_ins": "So it searched again, with a closed-shell element standing in for the centre, for the outer waters of [Zr(OH)₂(H₂O)₆]²⁺, and for the outer waters of [Zr(C₇H₄O₃)(H₂O)₆]²⁺. DFT relaxed both results with the real element, and the second was taken if it was clearly lower or a new form.", "energies": "Final energies are single points by PySCF, in the def2-TZVPD basis with density fitting, in SMD's continuum of water at 25 °C, with SMD18's radii for Br and I and at least 2 Å for each metal. Elements past Kr have def2's scalar-relativistic core potentials, and there is no other relativity, no spin–orbit coupling and no counterpoise correction. The second continuum is C-PCM, with 1.2 times the van der Waals radii (1.32 Å for H, and at least 2.4 Å for metals) and no surface tensions. The values in a vacuum are on the same structures. There most ions with two or more negative charges don't bind their last electrons, which only the basis holds in. ", "water": "With outer waters, a water molecule's chemical potential is the step from (H₂O)₁₂ to (H₂O)₁₃, by the means of about 16 searches of each. Without them, it's that of one molecule in the continuum, at 55.34 mol/L.", "properties": "Charges, spins and Wiberg's bond orders are of ωB97M-V's orbitals in SMD, in intrinsic atomic orbitals that are built on the free atoms' Hartree–Fock orbitals. The frontier levels are that calculation's too, where the lowest empty one is often a diffuse state, and the dipole is about the centre of mass.", "tests": "Of 464 species that were searched again with twice the starts, 13 came out over 14 kJ/mol lower with outer waters, which is 2.5 powers of ten in a constant, and 13 as much higher. The largest fall was 25 kJ/mol. Of 925 searches of outer waters on ions that had several, 1 ended over 25 kJ/mol above their middle one, or the lower of two. Such a stray is left out, but wouldn't be noticed in a complex with a ligand, which nearly always has only one. In 189 reactions with no outer waters, ωB97M-V/def2-QZVPPD was 2.9 kJ/mol from the main method on average (4.2% of their free energies' mean size). In 189 reactions with no outer waters, ωB97M-V by Psi4 was 0.9 kJ/mol from the main method on average (1.3% of their free energies' mean size).", "runs": "The runs below include those on rival forms, whose warnings needn't apply to the forms that are used."}, "results": [{"model": "with 12 outer waters", "equation": "[Zr(OH)₂(H₂O)₆]²⁺ + C₇H₆O₃ ⇌ [Zr(C₇H₄O₃)(H₂O)₆]²⁺ + 2 H₂O", "known_error": "We found too few measured constants of this sort to check it. As a rough guide, this is the check of our binding constants. Against 553 binding constants that were measured, or follow from measured constants, ωB97M-V's values with 12 outer waters were 2.5 powers of ten off on average (50% of their mean size), with a mean error of +1.8.", "scatter": "Independent searches of one solute's outer waters scatter by about 6 kJ/mol, which here is a standard deviation of about 1.4 in the value.", "log₁₀ K of exchange": {"ωB97M-V": 8.7, "PBE0-D3(BJ)": 9.6, "r²SCAN-D4": 8.3}, "agreement": "The 3 methods agree in sign, and span 1.3, or 15% of ωB97M-V's value. They share the structures and the model of the water, whose errors aren't in that spread."}, {"model": "with no outer waters", "equation": "[Zr(OH)₂(H₂O)₆]²⁺ + C₇H₆O₃ ⇌ [Zr(C₇H₄O₃)(H₂O)₆]²⁺ + 2 H₂O", "known_error": "We found too few measured constants of this sort to check it. As a rough guide, this is the check of our binding constants. Against 553 binding constants that were measured, or follow from measured constants, ωB97M-V's values with no outer waters were 9.3 powers of ten off on average (185% of their mean size), with a mean error of +9.3.", "log₁₀ K of exchange": {"ωB97M-V": 4.6, "PBE0-D3(BJ)": 4.7, "r²SCAN-D4": 3.5, "LC-ωPBE-D3(BJ)": 5.8}, "agreement": "The 4 methods agree in sign, and span 2.3, or 50% of ωB97M-V's value. They share the structures and the model of the water, whose errors aren't in that spread.", "in_another_continuum": {"ωB97M-V in C-PCM": 1.0}}], "free_energy's_parts_kJ_per_mol": {"ωB97M-V energy in a vacuum": 58.9, "ωB97M-V SMD solvation": -77.1, "B3LYP-D4 nuclear motion, with spin and symmetry": -8.2, "total with no outer waters": -26.4, "ωB97M-V change to the model with outer waters": -23.0, "total with 12 outer waters": -49.4}, "species": [{"species": "[Zr(OH)₂(H₂O)₆]²⁺", "spin": "singlet", "coordination_number": 8, "shape": "dodecahedral", "bonds_to_the_centre": [{"donor": "OH", "B3LYP-D4_lengths_Å": [1.996, 2.001], "ωB97M-V_bond_orders": [0.89, 0.87]}, {"donor": "H₂O", "B3LYP-D4_lengths_Å": [2.3, 2.323, 2.332, 2.338, 2.381, 2.392], "ωB97M-V_bond_orders": [0.33, 0.32, 0.32, 0.32, 0.28, 0.27]}], "ωB97M-V_charges_e": {"Zr": 1.77, "H₂O, on average": 0.18, "OH, on average": -0.44}, "most_positive_proton": {"on": "O", "ωB97M-V_charge_e": 0.444, "B3LYP-D4_bond_length_Å": 0.972}, "ωB97M-V_levels_eV": {"highest filled": -11.054, "lowest empty": 0.344}, "ωB97M-V_dipole_D": 14.17, "ωB97M-V_SMD_solvation_energy_kJ_per_mol": -979.8, "B3LYP-D4_zero_point_energy_kJ_per_mol": 458.8, "symmetry_number": 1.0, "searched": {"relaxations by the learned potential": 264, "constitutions ranked by DFT": 17, "forms that DFT began to relax": 6}, "other_forms": [{"form": "[Zr(OH)₂(H₂O)₅]²⁺", "spin": "singlet", "shape": "pentagonal bipyramidal", "donors": {"H₂O": 5, "OH": 2}, "free_energy_above_it_with_no_outer_waters_kJ_per_mol": {"ωB97M-V": -6.2, "PBE0-D3(BJ)": -12.3, "r²SCAN-D4": -5.9, "LC-ωPBE-D3(BJ)": -12.0}}, {"form": "[Zr(OH)₂(H₂O)₄]²⁺", "spin": "singlet", "shape": "octahedral", "donors": {"H₂O": 4, "OH": 2}, "free_energy_above_it_with_no_outer_waters_kJ_per_mol": {"ωB97M-V": -8.0, "PBE0-D3(BJ)": -19.2, "r²SCAN-D4": -4.3, "LC-ωPBE-D3(BJ)": -20.5}}], "forms_compared_with_outer_waters": {"about": "Each is from its own search, and as DFT left it. Their free energies are by ωB97M-V and the learned potential's vibrations, and are unsure by about 10 kJ/mol. ", "forms": [{"form": "[Zr(OH)₂(H₂O)₆]²⁺", "spin": "singlet", "shape": "dodecahedral", "donors": {"H₂O": 6, "OH": 2}, "free_energy_kJ_per_mol": 0}, {"form": "[Zr(OH)₂(H₂O)₅]²⁺", "spin": "singlet", "shape": "capped trigonal prismatic", "donors": {"H₂O": 5, "OH": 2}, "free_energy_kJ_per_mol": 5}]}, "its_clusters_with_outer_waters": [{"hydrogen_bonds_given_to_the_outer_waters": 10, "hydrogen_bonds_taken_from_them": 3, "ωB97M-V_charge_on_them_e": 0.53, "B3LYP-D4_bonds_to_the_centre_Å": {"OH": [2.053, 2.084], "H₂O": [2.242, 2.257, 2.299, 2.326, 2.329, 2.366]}, "ωB97M-V_chemical_potential_less_that_with_no_outer_waters_kJ_per_mol": -45.2}, {"hydrogen_bonds_given_to_the_outer_waters": 12, "hydrogen_bonds_taken_from_them": 3, "ωB97M-V_charge_on_them_e": 0.61, "B3LYP-D4_bonds_to_the_centre_Å": {"OH": [2.061, 2.082], "H₂O": [2.25, 2.255, 2.301, 2.322, 2.337, 2.343]}, "ωB97M-V_chemical_potential_less_that_with_no_outer_waters_kJ_per_mol": -49.7}]}, {"species": "C₇H₆O₃", "spin": "singlet", "the_ligands'_movable_protons_are_on": {"phenolic O": 1, "carboxyl O": 1}, "most_positive_proton": {"on": "O", "ωB97M-V_charge_e": 0.435, "B3LYP-D4_bond_length_Å": 0.976}, "ωB97M-V_most_negative_donor's_charge_e": -0.59, "ωB97M-V_levels_eV": {"highest filled": -8.823, "lowest empty": 0.393}, "ωB97M-V_dipole_D": 3.48, "ωB97M-V_SMD_solvation_energy_kJ_per_mol": -26.5, "B3LYP-D4_zero_point_energy_kJ_per_mol": 313.2, "symmetry_number": 1, "searched": {"relaxations by the learned potential": 176, "constitutions ranked by DFT": 2, "forms that DFT began to relax": 3}, "its_clusters_with_outer_waters": [{"hydrogen_bonds_given_to_the_outer_waters": 1, "hydrogen_bonds_taken_from_them": 3, "ωB97M-V_charge_on_them_e": -0.01, "ωB97M-V_chemical_potential_less_that_with_no_outer_waters_kJ_per_mol": 15.4}, {"hydrogen_bonds_given_to_the_outer_waters": 1, "hydrogen_bonds_taken_from_them": 3, "ωB97M-V_charge_on_them_e": 0.0, "ωB97M-V_chemical_potential_less_that_with_no_outer_waters_kJ_per_mol": 11.0}, {"hydrogen_bonds_given_to_the_outer_waters": 1, "hydrogen_bonds_taken_from_them": 4, "ωB97M-V_charge_on_them_e": -0.02, "ωB97M-V_chemical_potential_less_that_with_no_outer_waters_kJ_per_mol": 16.0}]}, {"species": "[Zr(C₇H₄O₃)(H₂O)₆]²⁺", "spin": "singlet", "coordination_number": 8, "shape": "square antiprismatic", "bonds_to_the_centre": [{"donor": "phenolic O of C₇H₄O₃", "B3LYP-D4_lengths_Å": [2.003], "ωB97M-V_bond_orders": [0.79]}, {"donor": "carboxyl O of C₇H₄O₃", "B3LYP-D4_lengths_Å": [2.087], "ωB97M-V_bond_orders": [0.61]}, {"donor": "H₂O", "B3LYP-D4_lengths_Å": [2.251, 2.29, 2.298, 2.298, 2.3, 2.359], "ωB97M-V_bond_orders": [0.39, 0.35, 0.35, 0.34, 0.35, 0.3]}], "ωB97M-V_charges_e": {"Zr": 1.81, "C₇H₄O₃": -1.06, "H₂O, on average": 0.21}, "most_positive_proton": {"on": "O", "ωB97M-V_charge_e": 0.448, "B3LYP-D4_bond_length_Å": 0.972}, "ωB97M-V_levels_eV": {"highest filled": -8.725, "lowest empty": 0.308}, "ωB97M-V_dipole_D": 29.23, "ωB97M-V_SMD_solvation_energy_kJ_per_mol": -1021.8, "B3LYP-D4_zero_point_energy_kJ_per_mol": 649.0, "symmetry_number": 0.5, "searched": {"relaxations by the learned potential": 220, "constitutions ranked by DFT": 32, "forms that DFT began to relax": 9}, "other_forms": [{"form": "[Zr(C₇H₅O₃)(OH)(H₂O)₄]²⁺", "spin": "singlet", "shape": "pentagonal bipyramidal", "donors": {"phenolic O of C₇H₅O₃": 1, "carboxyl O of C₇H₅O₃": 1, "H₂O": 4, "OH": 1}, "the_ligands'_movable_protons_are_on": {"carboxyl O": 1}, "free_energy_above_it_with_no_outer_waters_kJ_per_mol": {"ωB97M-V": -4.1, "PBE0-D3(BJ)": -10.8, "r²SCAN-D4": -5.7, "LC-ωPBE-D3(BJ)": -7.4}}, {"form": "[Zr(C₇H₅O₃)(OH)(H₂O)₅]²⁺", "spin": "singlet", "shape": "dodecahedral", "donors": {"carboxyl O of C₇H₅O₃": 2, "OH": 1, "H₂O": 5}, "the_ligands'_movable_protons_are_on": {"phenolic O": 1}, "free_energy_above_it_with_no_outer_waters_kJ_per_mol": {"ωB97M-V": 7.1, "PBE0-D3(BJ)": 7.0, "r²SCAN-D4": 3.1, "LC-ωPBE-D3(BJ)": 8.9}}], "B3LYP-D4_harmonic_wavenumbers_cm⁻¹": "44i 37 56 68 76 108 124 132 140 146 158 175 185 190 205 215 220 227 233 252 258 261 269 279 292 299 309 311 335 336 344 374 388 399 409 423 425 439 445 456 546 591 606 613 626 633 649 651 679 706 722 785 827 859 899 905 998 1029 1054 1114 1148 1164 1255 1266 1350 1368 1485 1496 1544 1573 1590 1593 1594 1612 1616 1627 1655 3184 3197 3203 3212 3728 3728 3730 3731 3734 3737 3805 3807 3809 3811 3812 3813", "B3LYP-D4_atoms_Å": "Zr 0.000 0.000 0.000; O 1.544 1.058 -0.713; C 2.316 1.043 -1.805; C 3.541 1.735 -1.767; C 4.374 1.755 -2.881; C 4.003 1.091 -4.060; C 2.789 0.413 -4.106; C 1.929 0.370 -2.992; C 0.640 -0.366 -3.104; O -0.077 -0.521 -2.020; O 0.251 -0.826 -4.184; H 3.816 2.251 -0.845; H 5.324 2.294 -2.832; H 4.658 1.105 -4.933; H 2.485 -0.106 -5.017; O -1.442 -0.027 1.867; O 1.501 -1.737 -0.138; O -0.180 2.108 0.897; O -1.881 0.942 -0.802; O -1.244 -1.931 -0.036; O 1.208 -0.231 1.932; H 1.034 0.404 2.648; H 1.560 -2.192 -0.994; H -2.397 0.031 1.701; H -0.517 2.188 1.805; H -2.405 0.448 -1.455; H -2.186 -1.881 0.200; H 2.175 -0.288 1.846; H -1.197 -2.429 -0.870; H -1.325 -0.762 2.493; H 1.453 -2.435 0.538; H 0.641 2.626 0.845; H -2.502 1.433 -0.239", "forms_compared_with_outer_waters": {"about": "Each is from its own search, and as DFT left it. Their free energies are by ωB97M-V and the learned potential's vibrations, and are unsure by about 10 kJ/mol. ", "forms": [{"form": "[Zr(C₇H₄O₃)(H₂O)₆]²⁺", "spin": "singlet", "shape": "square antiprismatic", "donors": {"phenolic O of C₇H₄O₃": 1, "carboxyl O of C₇H₄O₃": 1, "H₂O": 6}, "free_energy_kJ_per_mol": 0}, {"form": "[Zr(C₇H₅O₃)(OH)(H₂O)₄]²⁺", "spin": "singlet", "shape": "capped trigonal prismatic", "donors": {"phenolic O of C₇H₅O₃": 1, "carboxyl O of C₇H₅O₃": 1, "H₂O": 4, "OH": 1}, "the_ligands'_movable_protons_are_on": {"carboxyl O": 1}, "free_energy_kJ_per_mol": 27}]}, "its_clusters_with_outer_waters": [{"hydrogen_bonds_given_to_the_outer_waters": 11, "hydrogen_bonds_taken_from_them": 1, "ωB97M-V_charge_on_them_e": 0.7, "B3LYP-D4_bonds_to_the_centre_Å": {"phenolic O of C₇H₄O₃": [2.057], "carboxyl O of C₇H₄O₃": [2.13], "H₂O": [2.233, 2.244, 2.263, 2.274, 2.289, 2.33]}, "ωB97M-V_chemical_potential_less_that_with_no_outer_waters_kJ_per_mol": -74.4}], "the_first_cluster's_B3LYP-D4_atoms_Å": "Zr 0.000 0.000 0.000; O 1.722 0.944 -0.612; C 2.583 0.766 -1.608; C 3.916 1.200 -1.436; C 4.853 1.037 -2.451; C 4.488 0.447 -3.672; C 3.175 0.032 -3.859; C 2.209 0.175 -2.844; C 0.816 -0.269 -3.095; O -0.015 -0.312 -2.107; O 0.452 -0.599 -4.246; H 4.188 1.666 -0.487; H 5.881 1.374 -2.292; H 5.226 0.319 -4.467; H 2.872 -0.423 -4.803; O -1.354 0.002 1.827; O 1.253 -1.898 -0.259; O 0.028 2.119 0.968; O -1.757 1.136 -0.780; O -1.398 -1.749 -0.149; O 1.239 -0.356 1.859; H 1.092 0.300 2.575; H 0.951 -2.428 -1.023; H -2.224 0.460 1.784; H 0.116 2.084 1.950; H -2.308 0.702 -1.488; H -2.385 -1.608 -0.123; H 2.220 -0.445 1.734; H -1.196 -2.425 -0.847; H -1.427 -0.852 2.324; H 1.180 -2.513 0.526; H 0.823 2.574 0.646; H -2.377 1.498 -0.101; O -4.029 -1.301 -0.227; H -4.556 -2.106 -0.341; H -3.981 -0.891 -1.123; O -3.317 -0.107 -2.586; H -2.837 -0.762 -3.157; H -3.854 0.435 -3.183; O -0.692 -0.300 5.146; H -0.126 -0.608 5.870; H -0.789 -1.073 4.543; O 3.879 -0.737 1.529; H 4.460 -0.046 1.886; H 4.102 -0.792 0.585; O -1.102 -2.268 3.244; H -1.808 -2.918 3.375; H -0.363 -2.750 2.795; O -1.843 -1.924 -3.986; H -1.017 -1.400 -4.193; H -2.165 -2.273 -4.831; O -0.498 -3.379 -2.068; H -0.994 -3.014 -2.841; H -0.695 -4.328 -2.045; O 0.370 1.673 3.663; H -0.013 0.973 4.262; H 1.043 2.138 4.184; O -2.113 3.190 3.449; H -1.881 4.113 3.266; H -1.253 2.735 3.575; O -3.268 1.822 1.391; H -2.933 2.416 2.112; H -4.232 1.785 1.481; O 0.983 -3.469 1.896; H 1.865 -3.398 2.352; H 0.862 -4.410 1.697; O 3.437 -3.104 2.952; H 3.452 -2.888 3.897; H 3.691 -2.271 2.494"}], "run_times": ["a search by a learned potential (OrbMol-v2, with a cheap continuum), with single points by B3LYP-D4 in C-PCM water in PySCF, 3 runs (3 to 26 atoms): 18 to 331 s each on 8 vCPUs (AMD EPYC).", "relaxation of the likeliest forms by B3LYP-D4 in C-PCM water, in PySCF, 3 runs (16 to 26 atoms): 195 to 623 s each on 8 vCPUs (AMD EPYC, Intel Xeon).", "a search by a learned potential (OrbMol-v2, with a cheap continuum), with single points and forces by B3LYP-D4 in C-PCM water in PySCF (26 atoms): 395 s on 8 vCPUs (AMD EPYC).", "relaxation of the likeliest forms by B3LYP-D4 in C-PCM water, in PySCF (3 atoms): 17 s on 4 vCPUs (AMD EPYC).", "vibrations by B3LYP-D4 in C-PCM water, in PySCF (3 atoms): 5 s on 4 vCPUs (AMD EPYC).", "def2-TZVPD single points in PySCF, in four functionals in SMD water, and in ωB97M-V also in C-PCM and a vacuum, 7 runs (3 to 23 atoms): 11 to 775 s each on 4 vCPUs (AMD EPYC, Intel Xeon).", "vibrations by B3LYP-D4 in C-PCM water, in PySCF, 6 runs (16 to 30 atoms): 162 to 1,019 s each on 16 vCPUs (AMD EPYC, Intel Xeon).", "a search of outer waters by a learned potential (OrbMol-v2, with a cheap continuum), 9 runs (52 to 69 atoms): 559 to 2,122 s each on 32 vCPUs (AMD EPYC, Intel Xeon).", "relaxation with outer waters by B3LYP-D4 in C-PCM water, in PySCF, 11 runs (52 to 59 atoms): 455 to 1,920 s each on 16 vCPUs (AMD EPYC, Intel Xeon).", "a search of outer waters by a learned potential (OrbMol-v2, with a cheap continuum), with a closed-shell stand-in for the centre, 6 runs (56 to 69 atoms): 1,024 to 2,745 s each on 32 vCPUs (AMD EPYC, Intel Xeon).", "def2-TZVPD single points in PySCF, in three functionals in SMD water, 3 runs (59 to 66 atoms): 894 to 3,215 s each on 32 vCPUs (AMD EPYC, Intel Xeon).", "def2-TZVPD single points in PySCF, in three functionals in SMD water, 5 runs (52 to 56 atoms): 1,069 to 1,363 s each on 16 vCPUs (AMD EPYC, Intel Xeon).", "vibrations with outer waters by B3LYP-D4 in C-PCM water, in PySCF, 17 runs (52 to 69 atoms): 1,557 to 6,210 s each on 32 vCPUs (AMD EPYC, Intel Xeon).", "a search by a learned potential (OrbMol-v2, with a cheap continuum), with single points and forces by B3LYP-D4 in C-PCM water in PySCF (39 atoms): 1,009 s on 16 vCPUs (Intel Xeon).", "relaxation of the likeliest forms by B3LYP-D4 in C-PCM water, in PySCF (36 atoms): 2,356 s on 16 vCPUs (Intel Xeon).", "def2-TZVPD single points in PySCF, in four functionals in SMD water, and in ωB97M-V also in C-PCM and a vacuum, 4 runs (30 to 33 atoms): 1,478 to 1,927 s each on 8 vCPUs (AMD EPYC, Intel Xeon).", "vibrations by B3LYP-D4 in C-PCM water, in PySCF, 2 runs (33 atoms): 1,145 to 1,386 s each on 32 vCPUs (AMD EPYC).", "relaxation with outer waters by B3LYP-D4 in C-PCM water, in PySCF, 4 runs (66 to 69 atoms): 824 to 2,001 s each on 32 vCPUs (AMD EPYC).", "def2-TZVPD single points in PySCF, in three functionals in SMD water (69 atoms): 1,689 s on 60 vCPUs (Intel Xeon)."]}